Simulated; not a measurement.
{"formula": "PuPt3", "space_group": "Pm-3m", "property": "orbital make-up of the electronic states", "method": {"name": "r²SCAN, with Löwdin's projections of the states", "program": "our DFT code", "known_error": "In our tests on 61 crystals, our DFT code and VASP agreed within 0.05 eV on a centre and 1 point on a share nine times in ten, but another choice of orbitals often changes a share by 10 to 60% of itself, and typically moves a centre by 0.1 eV, or by 0.3 for an early metal's d and 0.7 for a metal's p."}, "notes": ["Our DFT code projects the states on free atoms' orbitals, made orthogonal by Löwdin's method, and our own script averages over energy, so counts and shares are approximate.", "A shell's centre is the mean energy of the middle 80% of its filled states, over all its element's atoms, and its marks are the means around their 10% and 90% points. Its count includes its share of the bonds, so a formally empty shell has one too.", "Energies are from the Fermi level, and states are counted down to −12 eV, or −17 for Pu 6d. A shell may have gaps between its marks, so its centre is a mean and needn't be a level. Weight in a distant band can pull a mark far out, and the centre too.", "In reality the 5f states of Pu are much changed by spin–orbit coupling and by correlation, which are left out, so their figures are only a rough guide.", "Densities of states are of both spins, and are converged to about 5%, except beside narrow peaks and in dips. Those at the Fermi level are averaged over about 0.1 eV, so beside a steep edge they take in its tail.", "The rest of the states lies in shells that aren't named, such as most elements' outer s, or in no orbital, as between the atoms. Most metals' empty p shells aren't projected on, so their neighbours' counts and shares take in part of that weight.", "The d shell of Pu is wide enough to take in part of the neighbours' states, so its weight in the filled states and at the Fermi level can be too high.", "These states are calculated without spin–orbit coupling, which would split Pt 5d.", "The remaining notes are on the crystal's structure and ground state.", "A partly filled 5f shell has several states in r²SCAN, and a calculation can end in one that is up to 0.1 eV per atom above the lowest, with another gap and another ranking of the magnetic orders. In our tests, r²SCAN's volumes for metals with moments on plutonium ran from 6% too small to 10% too large.", "The ground state's moments on plutonium are the spins alone, without the orbital moments that spin–orbit coupling brings. The real moments on plutonium, and their order, may be quite different, and in many such metals they vanish.", "DFT can miss strong correlation in the 5f bands of plutonium, so the real states at the Fermi level may be quite different.", "r²SCAN can give a metal moments that are too large, or that the real one lacks, and can choose the wrong order."], "caution": "The crystal's structure or ground state is in some doubt; see the notes after the results.", "values": {"filled_shells": {"Pu 6d": {"electrons_per_atom": 2.8, "centre_eV": -4.07, "lower_mark_eV": -6.1, "upper_mark_eV": -1.1}, "Pu 5f": {"electrons_per_atom": 5.1, "centre_eV": -1.63, "lower_mark_eV": -3.5, "upper_mark_eV": -0.7}, "Pt 5d": {"electrons_per_atom": 8.9, "centre_eV": -3.44, "lower_mark_eV": -5.4, "upper_mark_eV": -1.3}}, "states_at_the_fermi_level_per_eV_per_atom": 1.11, "mean_states_per_eV_per_atom_in_ranges_from_the_fermi_level": {"−1.5 to 0 eV": 1.06, "−0.3 to 0 eV": 0.47, "0 to 0.3 eV": 1.54, "0 to 1.5 eV": 0.64}, "shares_at_the_fermi_level_percent": {"Pu 5f": 81, "Pt 5d": 12, "Pu 6d": 3, "the rest": 4}, "states_at_the_fermi_level_per_eV_per_atom_of_its_element": {"Pu 6d": 0.14, "Pu 5f": 3.6, "Pt 5d": 0.17}}, "structure": {"cell": {"a": 4.139}, "sites": [["Pu", "1a", 0, 0, 0], ["Pt", "3c", 0, 0.5, 0.5]], "relaxed_in": "r²SCAN", "starting_structure": "a measured one from the Crystallography Open Database"}, "ground_state": {"method": "r²SCAN", "program": "our DFT code", "energy_above_hull_meV_per_atom": 0, "magnetic_order": "ferromagnetic"}, "notes_on_the_results": {"notes": ["Within 1.5 eV of the Fermi level the density of states, per eV and atom and averaged over about 0.1 eV, is highest (2.38) at −1.20 eV. It stays above half of that from −1.38 to −0.93 eV. Within 1.5 eV of the Fermi level it is lowest (0.050) at +0.95 eV.", "The remaining notes are on the crystal's structure and ground state.", "Learned potentials relaxed some other structures of this formula and put them higher, and DFT didn't calculate them, so one may still be lower."]}, "run_times": {"this_property": ["Our DFT code, r²SCAN single point with density of states (4 atoms, 9×9×9 k-mesh, 16×16×16 k-mesh for the density of states, spin-polarised): 20 s on 4 vCPUs (AMD EPYC)."]}}